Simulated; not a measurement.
{"material": "amorphous Hf₇₃Al₂₇ oxide", "nominal_atomic_percent": {"Al": 9.42, "Hf": 25.48, "O": 65.1}, "how_its_cells_were_made": "The learned potential PET-MAD-S 1.6 cooled 6 melts of about 102 atoms (starting temperature 4000 to 4500 K) at 88 to 98 K/ps, with its pressure corrected to DFT's, to 45% of their starting temperature, and then to 300 K in a few ps. VASP, in r²SCAN+rVV10 without spin, then relaxed each glass's atoms and volume at 0 K. Springs kept the hot anions from pairing. So fast a quench leaves more disorder than a real glass has, and the composition may really crystallise or unmix.", "cell": "Number 6 of 6. One cell's values scatter about the glass's.", "atoms_in_the_cell": {"Al": 10, "Hf": 26, "O": 67}, "structure": {"method": "A learned potential's quench, last relaxed in r²SCAN+rVV10 by our DFT code.", "cubic_cell_side_angstrom": 10.573, "positions_angstrom": {"Al": [[9.09, 6.21, 2.9], [1.36, 3.59, 7.26], [4.8, 7.45, 4.83], [4.73, 8.24, 10.23], [7.87, 3.44, 2.41], [2.18, 3.95, 10.54], [1.75, 7.3, 3.99], [8.57, 7.14, 5.92], [6.86, 10.04, 9.54], [1.47, 1.21, 8.52]], "Hf": [[6.72, 9.37, 6.02], [9.69, 9.36, 3.56], [6.37, 8.05, 1.98], [3.45, 6.32, 1.5], [9.81, 2.88, 10.07], [5.96, 5.21, 3.74], [9.76, 6.07, 8.45], [0.98, 4.13, 2.82], [8.85, 1.02, 6.92], [6.91, 3.52, 7.82], [5.48, 4.56, 10.47], [3.64, 9.6, 3.07], [6.21, 6.59, 7.53], [0.8, 7.37, 0.58], [2.85, 6.52, 8.47], [3.65, 9.81, 7.27], [0.66, 9.08, 6.55], [5.94, 1.54, 4.79], [10.19, 9.69, 9.56], [3.91, 2.55, 2.43], [1.18, 0.75, 1.47], [7.88, 0.64, 1.52], [1.28, 1.36, 4.93], [4.05, 3.99, 6.04], [4.46, 1.24, 9.99], [9.29, 4.26, 5.42]], "O": [[8.4, 8.65, 4.94], [2.05, 2.31, 3.16], [6.87, 5.2, 9.2], [8.18, 2.86, 6.28], [4.28, 5.66, 5.04], [4.51, 8.89, 1.42], [10.22, 0.14, 5.22], [7.39, 6.43, 2.59], [2.43, 8.05, 7.19], [3.26, 1.19, 8.36], [8.14, 5.48, 7.01], [7.86, 9.4, 2.4], [3.21, 0.74, 1.11], [5.71, 2.79, 9.3], [5.04, 8.19, 6.52], [9.52, 4.55, 2.42], [7.08, 1.81, 2.96], [3.2, 8.2, 4.53], [1.44, 5.42, 1.06], [0.53, 8.35, 4.63], [6.2, 0.63, 0.27], [2.24, 10.48, 5.97], [6.56, 8.54, 10.47], [5.32, 4.83, 7.34], [5.29, 6.52, 0.62], [1.44, 9.96, 8.4], [10.57, 3.05, 4.45], [5.62, 8.94, 3.93], [0.43, 1.81, 7.13], [4.76, 7.17, 8.77], [6.24, 4.1, 1.75], [10.51, 4.59, 7.06], [4.92, 3.32, 4.11], [5.03, 0.08, 6.01], [1.72, 10.42, 3.26], [2.86, 7.6, 10.39], [7.61, 7.99, 7.29], [2.66, 4.87, 7.31], [4.46, 0.85, 3.49], [4.71, 9.81, 9.17], [2.37, 2.82, 5.91], [9.66, 9.89, 7.62], [9.86, 0.5, 2.32], [0.39, 1.05, 9.99], [9.55, 4.76, 9.91], [7.14, 10.55, 7.83], [3.86, 2.97, 0.41], [2.18, 7.7, 2.3], [5.59, 2.63, 6.46], [3.31, 4.49, 2.37], [8.54, 2.3, 8.64], [1.45, 3.16, 9.05], [10.03, 7.56, 2.26], [9.78, 7.74, 9.85], [4.87, 6.79, 2.99], [7.61, 4.09, 4.08], [1.37, 5.62, 4.0], [8.5, 10.44, 10.24], [3.48, 5.11, 10.07], [6.54, 6.61, 5.27], [0.98, 2.91, 0.98], [8.55, 2.55, 0.99], [10.13, 7.39, 6.9], [9.26, 6.12, 4.65], [0.84, 9.44, 0.65], [7.58, 0.53, 5.34], [1.04, 6.27, 9.2]]}}, "density": {"method": "The volume that VASP's r²SCAN+rVV10 gave after the learned potential's quench.", "known_error": "It was 4% from the measured density (root mean square) in 45 oxide glasses and dense films.", "g_per_cm3": 8.4}, "thermal_conductivity": {"method": "Calculated by the harmonic theory of Allen and Feldman, in r²SCAN+rVV10 without spin, by our plane-wave PAW DFT code. That relaxed the cell's atoms again at its volume, to 0.003 eV/Å, and found its force constants by perturbation theory, at 500 eV and Γ. They were interpolated to 4×4×4 wavevectors, with the long-ranged forces of the Born charges. A mode's diffusivity sums its couplings to the others by the heat flux, and we gave that sum's delta function a Gaussian's standard deviation of 1.2 meV, which is four spacings of the lower half of the modes. The modes have Bose–Einstein statistics, and the structure is frozen at every temperature. Anharmonicity, the long free paths of sound waves, any electrons' heat and a film's interfaces are left out.", "known_error": "It usually reads low, and it failed its check on films. For about 55 bulk oxide glasses at room temperature, it gave a median 0.8 of the measured value, and 0.65 to 1.1 for eight in ten. About a quarter of those were measured as diffusivities, which we multiplied by our own heat capacities. For 19 oxide and nitride films the median was 0.8 too, but that range was 0.5 to 1.6, and it predicted the changes between one laboratory's films no better than assuming none. In–Zn and In–Ga–Zn oxides read 0.45 to 0.75, and no oxide of Hf or Zr could be checked. Other temperatures are nearly unchecked, and the cold values can be much lower still, as Si₃N₄'s was at 100 K.", "at_300_k_w_per_m_k": 0.853, "along_x_y_and_z_at_300_k_w_per_m_k": [0.86, 0.911, 0.789], "by_temperature_w_per_m_k": {"100 K": 0.379, "150 K": 0.547, "200 K": 0.68, "250 K": 0.78, "300 K": 0.853, "400 K": 0.946, "500 K": 0.999, "600 K": 1.03}}, "dielectric_response": {"method": "Perturbation theory in r²SCAN+rVV10 by our DFT code, on a shifted 2×2×2 mesh, with the ions' part from the harmonic modes at Γ. One soft mode can dominate that part in a cell.", "known_error": "These weren't themselves checked against measurements. In 356 oxide cells both constants were a median 2% above those of a method in VASP, whose static constant erred by about 25% against measured oxides. That one was 1.6 to 1.8 times too high for five of nine films with much La or Zr, and only 0.4 to 0.6 of the four highest measured constants, those of Nb₂O₅, SrTa₂O₆, LaLuO₃ and a bismuth borate.", "electronic_dielectric_constant": 4.15, "static_dielectric_constant": 18.8, "mean_born_charges_e": {"Al": 3.02, "Hf": 4.98, "O": -2.38}}, "run_times": ["r²SCAN+rVV10 relaxation, perturbation theory with a field and Allen–Feldman sums in our DFT code (103 atoms): 808 s on 16 vCPUs (AMD EPYC)."]}